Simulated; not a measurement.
{"formula": "AgAu5Zn4", "space_group": "P4/mmm", "property": "optical response and colour of a metal", "method": {"name": "r²SCAN", "program": "dft", "known_error": "In our tests on 21 metals, its reflectance near 633 nm missed the measured one by 4 percentage points in the median, but by 19 to 28 in copper, TiN and AuAl₂, and in an earlier test by 38 in VN."}, "notes": ["The spectrum is that of independent particles, without local fields or spin–orbit coupling. The free electrons' damping isn't calculated, but taken as 0.1 eV. The transitions between bands are smeared by 0.1 eV, and their lifetimes, which would smooth peaks and dips, are left out.", "A reflectance is a flat surface's at normal incidence, and the colour is that of its mirror reflection in daylight. They and ε are means over polarisations. The film is free-standing and has that mean ε, and the sunlight is AM1.5G. The sphere is far smaller than the wavelength, and a value for a range is a mean over photon energy. The dip is the lowest clear local minimum from 390 to 750 nm, and its place is only rough.", "r²SCAN puts the filled d bands of Au too high, so any transitions from them begin too low, in a true metal by some tenths of an eV.", "The lowest plasmon is taken as the first energy at which ε₁ rises through zero with an ε₂ under 2, or under 5 if that zero is sharp."], "values": {"unscreened_plasma_energy_of_free_electrons_eV": 8.55, "least_unscreened_plasma_energy_over_polarisations_eV": 7.73, "polarisation_of_plasmon_and_onset": "across c", "lowest_plasmon_eV": null, "interband_onset_eV": null, "reflectance_percent": {"450 nm": 63, "550 nm": 74, "633 nm": 83, "650 nm": 85}, "permittivity_at_633_nm": {"ε1": -17, "ε2": 7.7}, "dip_in_reflectance": {"wavelength_nm": 470, "reflectance_percent": 63}, "interband_ε2": {"0.5 eV": 67, "0.75 eV": 39, "1 eV": 22, "1.25 eV": 15, "1.5 eV": 7.4, "2 eV": 6.8, "3 eV": 8.4, "5 eV": 3.7}, "plasmonic_quality_−ε1/ε2_at_633_nm": 2.2, "colour_CIELAB": {"L*": 89, "a*": 4, "b*": 9, "C*": 10}, "sunlight_absorbed_by_an_opaque_piece_percent": 17, "daylight_through_a_10_nm_film_percent": 36, "width_of_hyperbolic_range_eV": 0.0, "absorption_of_a_small_sphere_in_water_um2_per_um3": {"400 to 700 nm": 19, "700 to 1350 nm": 1.1}, "mean_interband_ε2_from_800_to_2500_nm": 27}, "structure": {"cell": {"a": 3.066, "c": 16.991}, "sites": [["Ag", "1a", 0, 0, 0], ["Au", "1d", 0.5, 0.5, 0.5], ["Au", "2h", 0.5, 0.5, 0.1136], ["Au", "2h", 0.5, 0.5, 0.305], ["Zn", "2g", 0, 0, 0.207], ["Zn", "2g", 0, 0, 0.4024]], "relaxed_in": "r²SCAN", "starting_structure": "a calculated one from the Alexandria database"}, "ground_state": {"method": "r²SCAN", "program": "dft", "energy_above_hull_meV_per_atom": 8, "magnetic_order": "none"}, "notes_on_the_results": {"notes": ["The free electrons' plasma energy is 8.55 eV (8.9 across c and 7.7 along c). The plasmon is given for light polarised across c, where the crystal conducts best. That polarisation's ε₁ first rises through zero at 5.99 eV, but with an ε₂ of 3.5 that is too damped to count as a plasmon. With such a loss a zero counts only if its width is under a fifth of its energy, and this one's width is more than that energy. That polarisation has no plasmon up to 22 eV.", "Up to 8 eV, the mean ε₂ of the transitions between bands has a local peak of 9.3 at 2.7 eV. For light polarised across c, the ε₂ of the transitions between bands is already over 1 at 0.3 eV, the lowest energy that is looked at, so no onset is given.", "At 633 nm, depending on the polarisation, it reflects 84% across c and 82% along c, a contrast of 3 points by the unrounded values.", "The absorption of a small sphere of it in water has no strong, clear peak between 0.5 and 5 eV, but rises to 109 μm² per μm³ by 5 eV. The sphere's plasmon needs ε₁ near −3.5 and a small ε₂.", "From 5.99 eV to 6.37 eV, ε₁ is negative for one polarisation and positive for another. But to count as hyperbolic it has to be larger in size than ε₂ in both, and no such range is 0.05 eV wide. Within that stretch it comes nearest at 6.13 eV, where ε is 0.17 + 3.5i across c and −0.15 + 3.4i along c."]}, "run_times": {"this_property": ["r²SCAN single point with independent-particle optics (10 atoms, 392 k-points, 133 bands, k·p interpolation between the k-points): 2.6 min on 4 vCPUs (AMD EPYC)."]}}